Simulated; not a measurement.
{"material": "amorphous Hf₀.₉Si₀.₁O₁.₄₅N₀.₃₆ on Si", "family": "amorphous insulators on silicon, germanium and other cubic channels", "design": {"channel": "Si", "host": "Hf", "guest": "Si", "share": 0.1, "nitrogen": 0.2}, "what": "one cell of amorphous Hf₀.₉Si₀.₁O₁.₄₅N₀.₃₆", "formula": "Hf34N14O55Si4", "method": "Quenched from the melt with the learned potential PET-MAD, which also gave the vibrations, and relaxed with its cell in r²SCAN (our DFT code). The gap with vibrations is from one snapshot, so its difference from the gap at rest is noisy. A gap is at Γ. It passes over one filled level for every 20 anions, and up to as many empty ones that are spread over fewer than ten atoms. The optical permittivity is from r²SCAN in VASP.", "check_against_measurements": {"summary": "This method failed its check, against internal photoemission from one group on 12 channels and photoemission from seven groups on silicon. Between channels, a change in the insulator's conduction edge over the channel's valence edge was 0.68 eV off (root mean square), where 0.5 was allowed and predicting no change gives 0.70. A change of insulator was 0.69 eV off for electrons, against 0.64, and 0.87 for holes, against 0.92. Without silica, both were about twice as far off as predicting no change. Against internal photoemission, the conduction edges of insulators other than silica lay 0.5 eV too low on silicon, on average, and 0.5 eV too high on germanium. Barriers for holes were 0.7 eV too high on average, and Al₂O₃'s and HfO₂'s on silicon 0.9 to 2.3 eV too high. Nine of the alloy channels weren't compared, SiGe among them. The channel's gap, which the barrier for electrons subtracts, is unchecked, as are the density, the permittivity and the bonds.", "properties": {}}, "caveats": ["By our own rule, a cell is partly crystallised if its cations' strongest Bragg peak is over half a perfect crystal's. Glassy ones have 0.15 to 0.4 of it, and some lie between.", "The hybrid's gaps of these glasses can miss those of real films by about 2 eV either way. Silica's is 9.9 eV against a measured 8.9 (Afanas'ev and Stesmans, 2000)."], "quench_ps": 13.8, "partly_crystallised": false, "density_g_cm3": 8.609, "optical_permittivity_zz": 4.37, "gap_ev": {"r2scan": 3.867, "hse06": 4.767, "dielectric_dependent_pbe0": 5.34, "dielectric_dependent_pbe0_with_vibrations": 5.104}, "cations": {"Hf": {"anions_around": 6.147, "median_bond_angstrom": 2.117}, "Si": {"anions_around": 4.0, "median_bond_angstrom": 1.646}}, "largest_force_left_ev_angstrom": 0.046, "structure_from_learned_potential": {"lattice_angstrom": [[11.191, 0.0, 0.0], [0.0, 11.191, 0.0], [0.0, 0.0, 11.191]], "sites_fractional": [["O", 0.96, 0.2108, 0.2809], ["Si", 0.1892, 0.115, 0.5074], ["O", 0.2313, 0.1766, 0.8227], ["O", 0.0238, 0.1231, 0.0898], ["Hf", 0.4034, 0.3493, 0.5616], ["Hf", 0.1065, 0.3512, 0.5896], ["Hf", 0.5184, 0.3809, 0.0938], ["Hf", 0.8359, 0.4309, 0.7718], ["Hf", 0.894, 0.979, 0.9163], ["Hf", 0.2761, 0.3489, 0.8341], ["N", 0.8123, 0.2019, 0.4879], ["O", 0.2086, 0.7184, 0.562], ["O", 0.8227, 0.8229, 0.905], ["O", 0.5622, 0.6533, 0.9688], ["O", 0.1736, 0.4586, 0.1163], ["O", 0.238, 0.1972, 0.0841], ["O", 0.1219, 0.6999, 0.0666], ["Hf", 0.5776, 0.6507, 0.1559], ["O", 0.0625, 0.9215, 0.9373], ["O", 0.0077, 0.9255, 0.6503], ["O", 0.1802, 0.0739, 0.3665], ["O", 0.3478, 0.4754, 0.4319], ["O", 0.2172, 0.5199, 0.8898], ["Hf", 0.7204, 0.9583, 0.1605], ["O", 0.6404, 0.7754, 0.7577], ["N", 0.4244, 0.3091, 0.2273], ["O", 0.7602, 0.0596, 0.0127], ["O", 0.4164, 0.5455, 0.1192], ["O", 0.0819, 0.8294, 0.3153], ["N", 0.7053, 0.3043, 0.7228], ["O", 0.4609, 0.5578, 0.772], ["O", 0.0597, 0.5334, 0.5911], ["Hf", 0.2199, 0.7872, 0.206], ["Hf", 0.9238, 0.5454, 0.4715], ["Hf", 0.3693, 0.0764, 0.7503], ["O", 0.5904, 0.8517, 0.0916], ["O", 0.2582, 0.2449, 0.5167], ["N", 0.8004, 0.0451, 0.7667], ["O", 0.1817, 0.9581, 0.1443], ["Hf", 0.7016, 0.3497, 0.5342], ["O", 0.9493, 0.9648, 0.4259], ["Hf", 0.3562, 0.6587, 0.4287], ["O", 0.3071, 0.718, 0.8102], ["O", 0.9508, 0.43, 0.1123], ["N", 0.5094, 0.6793, 0.3279], ["O", 0.5538, 0.462, 0.59], ["O", 0.0586, 0.1595, 0.5596], ["Hf", 0.3936, 0.9321, 0.4907], ["Hf", 0.5531, 0.3913, 0.7996], ["N", 0.9972, 0.3395, 0.7314], ["Si", 0.894, 0.2856, 0.3879], ["Hf", 0.8957, 0.8025, 0.3255], ["Hf", 0.1662, 0.0761, 0.9696], ["N", 0.8951, 0.9192, 0.1825], ["O", 0.0069, 0.3749, 0.4398], ["Hf", 0.7148, 0.1874, 0.8782], ["Hf", 0.7438, 0.6694, 0.9201], ["O", 0.411, 0.4156, 0.9364], ["Hf", 0.0333, 0.023, 0.2447], ["O", 0.5026, 0.0132, 0.627], ["O", 0.2442, 0.6249, 0.2873], ["Hf", 0.8943, 0.055, 0.5903], ["Hf", 0.1904, 0.8022, 0.9203], ["O", 0.4299, 0.0524, 0.1248], ["N", 0.2596, 0.0113, 0.5934], ["O", 0.3109, 0.8337, 0.3658], ["Hf", 0.2968, 0.4465, 0.2493], ["Hf", 0.0647, 0.5438, 0.9904], ["O", 0.6791, 0.6937, 0.5071], ["O", 0.3422, 0.779, 0.0456], ["Hf", 0.8147, 0.5003, 0.2014], ["O", 0.9079, 0.6223, 0.3004], ["N", 0.6399, 0.48, 0.173], ["O", 0.5647, 0.8987, 0.4271], ["Hf", 0.08, 0.2947, 0.1439], ["Hf", 0.6196, 0.0839, 0.4396], ["Si", 0.9965, 0.2625, 0.8586], ["Hf", 0.0851, 0.8466, 0.5192], ["Hf", 0.5773, 0.643, 0.6525], ["Hf", 0.4519, 0.9369, 0.003], ["O", 0.7155, 0.8002, 0.2966], ["O", 0.0159, 0.1205, 0.858], ["N", 0.4271, 0.2671, 0.7323], ["O", 0.5543, 0.2504, 0.492], ["Hf", 0.65, 0.9484, 0.7186], ["O", 0.8141, 0.4899, 0.5997], ["N", 0.2561, 0.431, 0.6702], ["Hf", 0.1884, 0.6084, 0.7084], ["N", 0.3022, 0.9658, 0.8914], ["N", 0.607, 0.3018, 0.9541], ["O", 0.8905, 0.5497, 0.9064], ["O", 0.6788, 0.0786, 0.2788], ["Hf", 0.3351, 0.1566, 0.24], ["O", 0.7639, 0.6562, 0.0988], ["O", 0.0789, 0.6817, 0.8309], ["O", 0.6871, 0.544, 0.7907], ["O", 0.194, 0.3014, 0.2829], ["Si", 0.6128, 0.7638, 0.3981], ["O", 0.9521, 0.7297, 0.4953], ["O", 0.8617, 0.2893, 0.9113], ["Hf", 0.3924, 0.6053, 0.9329], ["O", 0.4471, 0.7412, 0.5688], ["O", 0.7284, 0.9829, 0.5541], ["O", 0.43, 0.0757, 0.3887], ["O", 0.5435, 0.0236, 0.8568], ["O", 0.093, 0.3294, 0.9468], ["N", 0.8021, 0.41, 0.3686]]}, "structure_after_r2scan": {"lattice_angstrom": [[11.425, -0.161, 0.203], [-0.161, 11.156, 0.259], [0.203, 0.259, 10.993]], "sites_fractional": [["O", 0.9625, 0.2216, 0.2827], ["Si", 0.183, 0.1162, 0.5088], ["O", 0.2155, 0.18, 0.812], ["O", 0.0345, 0.1294, 0.0995], ["Hf", 0.4091, 0.347, 0.5613], ["Hf", 0.1137, 0.3542, 0.5916], ["Hf", 0.5285, 0.373, 0.0985], ["Hf", 0.8325, 0.4285, 0.7751], ["Hf", 0.9132, 0.9606, 0.8533], ["Hf", 0.2807, 0.3447, 0.8448], ["N", 0.8214, 0.2197, 0.4928], ["O", 0.2098, 0.7478, 0.571], ["O", 0.8292, 0.8088, 0.8745], ["O", 0.5629, 0.6575, 0.9652], ["O", 0.1815, 0.461, 0.1112], ["O", 0.2451, 0.2055, 0.0672], ["O", 0.1217, 0.6985, 0.0675], ["Hf", 0.5821, 0.6506, 0.1523], ["O", 0.0704, 0.9178, 0.9261], ["O", 0.9842, 0.9324, 0.6777], ["O", 0.178, 0.0744, 0.3677], ["O", 0.3506, 0.4681, 0.4268], ["O", 0.227, 0.5184, 0.8881], ["Hf", 0.7329, 0.954, 0.1514], ["O", 0.6292, 0.78, 0.7489], ["N", 0.4245, 0.3017, 0.2339], ["O", 0.7896, 0.0362, 0.9927], ["O", 0.4261, 0.5401, 0.1261], ["O", 0.0796, 0.8321, 0.3373], ["N", 0.704, 0.3022, 0.7246], ["O", 0.4602, 0.5489, 0.7763], ["O", 0.0835, 0.5394, 0.5805], ["Hf", 0.206, 0.785, 0.2157], ["Hf", 0.9388, 0.5492, 0.4735], ["Hf", 0.3458, 0.0791, 0.7393], ["O", 0.5915, 0.8544, 0.0943], ["O", 0.2635, 0.239, 0.5245], ["N", 0.7886, 0.0514, 0.7467], ["O", 0.1762, 0.9579, 0.1438], ["Hf", 0.7034, 0.3518, 0.534], ["O", 0.9478, 0.9668, 0.4401], ["Hf", 0.3608, 0.6511, 0.4181], ["O", 0.3185, 0.7211, 0.8135], ["O", 0.9602, 0.4429, 0.1197], ["N", 0.5148, 0.6744, 0.3275], ["O", 0.5559, 0.4593, 0.5888], ["O", 0.0558, 0.1632, 0.5581], ["Hf", 0.373, 0.9119, 0.5011], ["Hf", 0.5544, 0.3793, 0.8045], ["N", 0.9936, 0.3469, 0.7292], ["Si", 0.9042, 0.3014, 0.3875], ["Hf", 0.8835, 0.8084, 0.35], ["Hf", 0.1596, 0.0767, 0.9718], ["N", 0.8998, 0.9197, 0.2012], ["O", 0.0185, 0.3838, 0.4371], ["Hf", 0.7153, 0.1692, 0.8832], ["Hf", 0.7457, 0.6629, 0.9153], ["O", 0.4158, 0.4084, 0.9488], ["Hf", 0.0338, 0.0227, 0.2521], ["O", 0.477, 0.9959, 0.6349], ["O", 0.2415, 0.6178, 0.2871], ["Hf", 0.8767, 0.0686, 0.5774], ["Hf", 0.2029, 0.8051, 0.9217], ["O", 0.4245, 0.0506, 0.126], ["N", 0.2383, 0.0022, 0.5951], ["O", 0.3176, 0.8262, 0.3533], ["Hf", 0.2995, 0.442, 0.2456], ["Hf", 0.0697, 0.5465, 0.9852], ["O", 0.676, 0.7025, 0.5067], ["O", 0.3401, 0.781, 0.0515], ["Hf", 0.8217, 0.5153, 0.1996], ["O", 0.9082, 0.6384, 0.3056], ["N", 0.6508, 0.4803, 0.1665], ["O", 0.5453, 0.8932, 0.4294], ["Hf", 0.0824, 0.3003, 0.1438], ["Hf", 0.5938, 0.0801, 0.4193], ["Si", 0.9908, 0.2668, 0.8615], ["Hf", 0.0709, 0.8541, 0.5429], ["Hf", 0.5754, 0.6403, 0.6552], ["Hf", 0.4551, 0.9377, 0.0079], ["O", 0.7127, 0.8115, 0.2992], ["O", 0.0094, 0.125, 0.8669], ["N", 0.4251, 0.2634, 0.7384], ["O", 0.5582, 0.247, 0.4898], ["Hf", 0.6355, 0.9537, 0.7122], ["O", 0.8214, 0.4911, 0.5987], ["N", 0.2623, 0.4282, 0.6731], ["Hf", 0.2066, 0.6103, 0.7067], ["N", 0.3071, 0.9737, 0.8927], ["N", 0.6061, 0.2846, 0.9587], ["O", 0.8875, 0.548, 0.9071], ["O", 0.6728, 0.0755, 0.2608], ["Hf", 0.3265, 0.152, 0.2356], ["O", 0.7633, 0.6732, 0.0979], ["O", 0.0925, 0.6779, 0.8281], ["O", 0.6852, 0.5414, 0.7888], ["O", 0.197, 0.2933, 0.2784], ["Si", 0.6064, 0.7678, 0.3971], ["O", 0.9472, 0.7292, 0.5192], ["O", 0.8568, 0.2863, 0.9142], ["Hf", 0.3966, 0.5999, 0.9376], ["O", 0.4352, 0.7192, 0.569], ["O", 0.7088, 0.9991, 0.5374], ["O", 0.415, 0.0657, 0.3913], ["O", 0.5647, 0.0238, 0.8685], ["O", 0.0858, 0.3357, 0.9455], ["N", 0.8148, 0.4223, 0.3671]]}, "run_times": ["r²SCAN and HSE06 on the channel's crystal in our DFT code (8 atoms): 26 s on 16 vCPUs (Intel Xeon).", "melt, quench and vibrations of the glass with PET-MAD, 6 runs (107 atoms): 871 to 2,624 s each on 4 vCPUs (AMD EPYC, Intel Xeon).", "r²SCAN relaxation of the glass in our DFT code, 6 runs (107 atoms): 244 to 1,054 s each on 16 vCPUs (AMD EPYC, Intel Xeon).", "levels of the glass in our DFT code, once with HSE06 and twice with dielectric-dependent PBE0, 6 runs (107 atoms): 476 to 722 s each on 16 vCPUs (AMD EPYC, Intel Xeon).", "melt and quench of the insulator on the channel with PET-MAD, 10 runs (218 atoms): 851 to 2,001 s each on 16 vCPUs (AMD EPYC, Intel Xeon).", "r²SCAN relaxation of the stack in our DFT code, 10 runs (218 atoms): 180 to 528 s each on 16 vCPUs (AMD EPYC, Intel Xeon)."]}